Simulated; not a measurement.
{"formula": "SrLaSbTe", "space_group": "R3m", "property": "effective masses", "method": {"name": "r²SCAN+rVV10 without spin–orbit coupling or phonons, as the bare bands' conductivity masses, averaged over each edge's carriers at 300 K", "program": "The DFT code and BoltzTraP2 26.3.1", "known_error": "In our tests against HSE06 with spin–orbit coupling, r²SCAN's mean masses were 8% off for the electrons of 12 semiconductors and 13% off for the holes of nine, which were mostly too light."}, "notes": ["A carrier's mass is the harmonic mean over directions.", "The distance to the next band is the least at one k-point, among the states within 0.1 eV of the edge.", "Spin–orbit coupling on its heavy atoms can change the masses markedly.", "Spin–orbit coupling splits a degenerate valence top, and can make the holes' density-of-states mass lighter.", "Coordinates of k are in the reciprocal axes of the conventional cell.", "The remaining notes are on the crystal's structure and ground state.", "Without spin–orbit coupling, a narrow gap in r²SCAN+rVV10 of a compound of Sb, Te, Hg or Tl can be too wide as well as too narrow.", "With spin–orbit coupling a gap in r²SCAN+rVV10 is usually too narrow, so it needn't be nearer the real one than the gap without."], "values": {"electron_mass_mₑ": 0.33, "electron_density_of_states_mass_mₑ": 0.9, "effective_density_of_conduction_states_at_300_K_per_cm3": 2.2e+19, "conduction_bottom_at": "zone-boundary point k = (0, 0.5, 1)", "distance_to_the_next_conduction_band_eV": 1.5, "hole_mass_mₑ": 0.61, "hole_masses_by_direction_mₑ": {"in the ab plane": 0.58, "along c": 0.69}, "hole_density_of_states_mass_mₑ": 0.92, "effective_density_of_valence_states_at_300_K_per_cm3": 2.2e+19, "valence_top_at": "Γ", "distance_to_the_next_valence_band_eV": 0.0}, "structure": {"cell": {"a": 4.674, "c": 22.954}, "sites": [["Sr", "3a", 0, 0, 0], ["La", "3a", 0, 0, 0.4928], ["Sb", "3a", 0, 0, 0.7514], ["Te", "3a", 0, 0, 0.2448]], "relaxed_in": "r²SCAN+rVV10", "starting_structure": "a calculated one from the Alexandria database"}, "ground_state": {"method": "r²SCAN+rVV10", "program": "dft", "energy_above_hull_meV_per_atom": 66, "magnetic_order": "none"}, "notes_on_the_results": {"notes": ["Two bands meet at the valence top, to within 5 meV."]}, "run_times": {"this_property": ["r²SCAN+rVV10 single point with band energies, 3 runs (4 atoms, 196 k-points): from 11 s (bands at 48 k-points) to 21 s (bands at 193 k-points) on 4 vCPUs (AMD EPYC), summing to 50 s.", "r²SCAN+rVV10 single point with band energies, 3 runs (4 atoms, 196 k-points): from 8 s to 10 s (both of those: bands at 320 k-points) on 16 vCPUs (AMD EPYC), summing to 27 s.", "BoltzTraP2, band interpolation and Boltzmann transport (4 atoms, 4 bands, 709 irreducible k-points): 25 s on 4 vCPUs (AMD EPYC).", "Together these used 12 vCPU-minutes."]}}